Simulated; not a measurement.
{"title": "Co-reactant's ligand exchange, on α-cristobalite SiO₂(101) with 4.9 single silanols per nm²: first HfI₄ binds at O–H and loses I as HI; and in this step NH₃ replaces the grafted group's I with NH₂, releasing HI", "sort": "co-reactant's ligand exchange", "process": "Steps of this sort occur in a co-reactant's half-cycle of atomic layer deposition. These molecules and this surface are one of many combinations that were calculated for comparison, and need not be a working process.", "equation": "O–HfI₃* + NH₃ → O–HfI₂(NH₂)* + HI", "notation": "A star marks what is bound to the surface. The atoms before a grafted atom count the surface's hydrogens that its ligands have taken, and it may be bonded to more.", "surface": "α-cristobalite SiO₂(101) with 4.9 single silanols per nm², carrying the product of O–H* + HfI₄ → O–HfI₃* + HI. Its Hf atom is bonded to one O and one OH of the face's own", "molecules": ["HfI₄, hafnium tetraiodide", "NH₃, ammonia", "HI, hydrogen iodide"], "series": [{"series": "on α-cristobalite SiO₂(101) with 4.9 single silanols per nm²: first MI₄ binds at O–H and loses I as HI; and in this step NH₃ replaces the grafted group's I with NH₂, releasing HI", "what_changes": "the central atom M", "here": "Hf"}, {"series": "on α-cristobalite SiO₂(101) with 4.9 single silanols per nm²: first HfL₄ binds at O–H and loses L as HL; and in this step NH₃ replaces the grafted group's L with NH₂, releasing HL", "what_changes": "the ligand L", "here": "I"}, {"series": "on α-cristobalite SiO₂(101) with 4.9 single silanols per nm²: first HfI₄ binds at O–H and loses I as HI; and in this step HY replaces the grafted group's I with Y, releasing HI", "what_changes": "the molecule HY", "here": "NH₃"}], "method": {"slab": "The slab was cut from the bulk crystal, with two sheets of tetrahedra. Its lowest layers are held at the bulk's places, and their cut bonds are capped with H. Its top was annealed with the learned potential PET-MAD-S 1.6, and r²SCAN+rVV10 then chose among several forms. The cell has r²SCAN+rVV10's own lattice constants. For this record DFT relaxed all but the 40 held atoms of the slab's 115 (HfSi₃₂H₁₅O₆₄I₃), in a periodic cell of 12.86 by 12.86 Å at 99° (1.63 nm²) that is 27.5 Å high.", "dft": "Plane-wave PAW DFT in our DFT code, with a cutoff of 540 eV (around which the plane waves fade out), the Γ point alone, Gaussian smearing of 0.01 eV and a dipole correction. Each gas is one molecule in a box, at the same cutoff. Structures were converged on r²SCAN+rVV10's own forces, to 0.03 eV/Å unless a doubt says otherwise, by our optimiser, in which a learned potential only chooses the next point. Each energy is then a single point with a search for lower electronic states, magnetic ones included. The values in HSE06-D3(BJ), rev-vdW-DF2, RPBE and ωB97M-V are such single points on r²SCAN+rVV10's structures, and not those methods' own minima or saddles. RPBE has no dispersion term, so can put a state that dispersion binds, as it does a large adsorbed molecule, far too high.", "search": "Paths were searched with the potential PET-MAD (PET-MAD-S 1.6, learned from r²SCAN without spin), with D3(BJ) added. From 8 choices of reacting atoms it relaxed 198 poses with the bonds half made, tried to climb from 34 of them to saddles, and drove the bonds from 20 other starts, and found 17 paths, repeats included. The choices were of these sorts: at the grafted Hf, with the molecule's hydrogen going straight to the I; at the grafted Hf, with the molecule's proton passed on by an OH bonded to one Si; at the grafted Hf, with the molecule's proton passed on by an OH bonded to one Hf and one Si. A second learned potential made 151 further searches for saddles and relaxed 200 poses of the adsorbed gas. 6 of the lowest paths were then tried in DFT. The record gives one that runs downhill from the gas if there is one, and otherwise the lowest, preferring those without side reactions. Each saddle has a negative curvature in DFT, and was followed down on both sides. A lower path, or another reaction altogether, may exist. Any barrier between the gas and the path's start wasn't searched for in DFT.", "zero_point_terms": "They are harmonic, from the vibrations of 14 atoms at and around the reacting bonds, with all the others held. Each is for r²SCAN+rVV10's own states, and needn't suit a method whose value is between others.", "warnings": "The optimiser's points go through the program's interface for dynamics, which can warn of a trajectory's energy whenever the search jumps to an unrelated structure. A real change of electronic state at a given structure shows against its single point, and is then listed as a doubt."}, "known_errors": ["This sort of step missed our check against measurements. Against 4 measured apparent activation energies, of silanes with silica's OH and of water with Al–CH₃, with zero-point terms added, r²SCAN+rVV10 was off by 0.27 eV on average (31% of their mean size), and too low in 2. On the same structures the error was 0.26 eV (30%) in HSE06-D3(BJ), 0.28 eV (33%) in rev-vdW-DF2, 0.48 eV (56%) in RPBE. Of 5 differences over 0.3 eV between those cases, r²SCAN+rVV10 had the right sign in 3, and was off by 0.45 eV (55%) on average. One reference was measured in supercritical CO₂, and one is our slope through two measured rates. No barrier of a metal precursor, or on a nitride, was checked. As a rough test of energies, one molecule's ligand exchanges in r²SCAN+rVV10 released this share of a whole cycle's measured heat, which includes the film's condensation: 72% for Al₂O₃.", "In 97 random steps of this kind, searched with one potential, a second search with twice the tries found a path more than 0.1 eV lower, or one with no barrier, in 16, where barriers averaged 0.9 eV. Three slower ones hadn't ended, and neither search can find a mechanism that wasn't among its routes.", "On our structures, mostly of non-metals, VASP's single points repeated 133 of r²SCAN+rVV10's barriers to 0.008 eV on average (1% of their mean size), and 159 reaction energies to 0.012 eV (1%). A finer k-mesh moved such values by under 0.01 eV on average (under 1%), and by 0.17 eV at most.", "Energies are electronic ones, extrapolated to no smearing, with no zero-point, thermal or entropy terms and no spin–orbit coupling. They hold for this slab and coverage, and the slab's size wasn't varied for this case."], "reacting_bonds": {"site_and_mechanism": "at the grafted Hf, with the molecule's proton passed on by an OH bonded to one Si", "bonds_to_form": ["Hf112–N116", "H117–O97", "H101–I113"], "bonds_to_break": ["N116–H117", "O97–H101"], "bonds_free_to_break_or_stay": ["Hf112–I113"]}, "outcome": "One saddle was found on the path. The path's largest rise is from the path's start to the products apart.", "values": [{"quantity": "barrier", "definition": "The energy of the saddle less that of the path's start.", "eV": {"r²SCAN+rVV10": 1.81, "HSE06-D3(BJ)": 1.87, "rev-vdW-DF2": 1.68, "RPBE": 1.76, "ωB97M-V": 2.07}, "agreement": "The slab's 4 methods with dispersion span 0.39 eV, or 22% of r²SCAN+rVV10's value.", "zero_point_term_to_add_eV": {"r²SCAN+rVV10": -0.29}}, {"quantity": "saddle's energy from the gas", "definition": "The energy of the saddle less that of the reactants apart. It's negative where the saddle lies below the gas's level.", "eV": {"r²SCAN+rVV10": 0.59, "HSE06-D3(BJ)": 0.67, "rev-vdW-DF2": 0.56, "RPBE": 1.04, "ωB97M-V": 0.82}, "agreement": "The slab's 4 methods with dispersion agree on the sign, and span 0.26 eV, or 44% of r²SCAN+rVV10's value. RPBE, without dispersion, has the same sign as r²SCAN+rVV10.", "zero_point_term_to_add_eV": {"r²SCAN+rVV10": -0.16}}, {"quantity": "reverse barrier", "definition": "The energy of the saddle less that of the path's end.", "eV": {"r²SCAN+rVV10": 0.3, "HSE06-D3(BJ)": 0.36, "rev-vdW-DF2": 0.32, "RPBE": 0.52, "ωB97M-V": 0.44}, "agreement": "The slab's 4 methods with dispersion span 0.14 eV, or 47% of r²SCAN+rVV10's value.", "zero_point_term_to_add_eV": {"r²SCAN+rVV10": -0.08}}, {"quantity": "largest rise", "definition": "Each method's own largest rise from one state to a later one, between the reactants and the products, among the states that it calculated. In r²SCAN+rVV10 it's from the path's start to the products apart.", "eV": {"r²SCAN+rVV10": 2.08, "HSE06-D3(BJ)": 2.15, "rev-vdW-DF2": 1.89, "RPBE": 1.76, "ωB97M-V": 2.09}, "agreement": "The slab's 4 methods with dispersion span 0.26 eV, or 12% of r²SCAN+rVV10's value.", "zero_point_term_to_add_eV": {"r²SCAN+rVV10": -0.25}}, {"quantity": "adsorption energy", "definition": "The energy of the path's start less that of the reactants apart. It's negative where the gas binds, before it reacts. Only places near the reacting sites were searched.", "eV": {"r²SCAN+rVV10": -1.22, "HSE06-D3(BJ)": -1.2, "rev-vdW-DF2": -1.12, "RPBE": -0.73, "ωB97M-V": -1.24}, "agreement": "The slab's 4 methods with dispersion agree on the sign, and span 0.12 eV, or 10% of r²SCAN+rVV10's value. RPBE, without dispersion, has the same sign as r²SCAN+rVV10.", "zero_point_term_to_add_eV": {"r²SCAN+rVV10": 0.13}}, {"quantity": "reaction energy", "definition": "The energy of the products apart less that of the reactants apart. It's negative where the step releases energy. The surface after was relaxed from this path's end, and may not be in its lowest form.", "eV": {"r²SCAN+rVV10": 0.86, "HSE06-D3(BJ)": 0.94, "rev-vdW-DF2": 0.77, "RPBE": 0.58, "ωB97M-V": 0.85}, "agreement": "The slab's 4 methods with dispersion agree on the sign, and span 0.17 eV, or 20% of r²SCAN+rVV10's value. RPBE, without dispersion, has the same sign as r²SCAN+rVV10.", "zero_point_term_to_add_eV": {"r²SCAN+rVV10": -0.11}}, {"quantity": "reaction energy to the lowest product found", "definition": "The same equation's energy, to the lowest product of a separate search over sites and conformers, which a learned potential proposed and DFT relaxed. No path to that product was calculated. This case's series take this value. Its route or site, before it relaxed: at the grafted Hf, with the molecule's hydrogen going straight to the I. In it Hf112 is bonded to O98, N116, O105, I115 and I113; N116 is bonded to H119, H118 and Hf112.", "eV": {"r²SCAN+rVV10": 0.65, "HSE06-D3(BJ)": 0.78, "rev-vdW-DF2": 0.6, "RPBE": 0.48, "ωB97M-V": 0.65}, "agreement": "The slab's 4 methods with dispersion agree on the sign, and span 0.18 eV, or 28% of r²SCAN+rVV10's value. RPBE, without dispersion, has the same sign as r²SCAN+rVV10."}, {"quantity": "reaction energy before anything leaves", "definition": "The energy of the path's end less that of the reactants apart.", "eV": {"r²SCAN+rVV10": 0.29, "HSE06-D3(BJ)": 0.31, "rev-vdW-DF2": 0.24, "RPBE": 0.52, "ωB97M-V": 0.38}, "agreement": "The slab's 4 methods with dispersion agree on the sign, and span 0.14 eV, or 48% of r²SCAN+rVV10's value. RPBE, without dispersion, has the same sign as r²SCAN+rVV10.", "zero_point_term_to_add_eV": {"r²SCAN+rVV10": -0.08}}, {"quantity": "desorption energy of what leaves", "definition": "The energy of the products apart less that of the path's end. It includes the surface's relaxation afterwards, and no barrier to it was searched for.", "eV": {"r²SCAN+rVV10": 0.57, "HSE06-D3(BJ)": 0.64, "rev-vdW-DF2": 0.53, "RPBE": 0.07, "ωB97M-V": 0.47}, "agreement": "The slab's 4 methods with dispersion agree on the sign, and span 0.17 eV, or 30% of r²SCAN+rVV10's value. RPBE, without dispersion, has the same sign as r²SCAN+rVV10.", "zero_point_term_to_add_eV": {"r²SCAN+rVV10": -0.03}}], "rate_constants": {"about": "log₁₀ of rates in s⁻¹ over one saddle at one site, by harmonic transition-state theory. Each takes its method's energies, and r²SCAN+rVV10's quantum vibrations of the atoms that the zero-point terms cover, with those under 50 cm⁻¹ raised to that. The spread is that of the methods with dispersion. It isn't the whole error, since tunnelling, other paths, anharmonic motion and the other atoms' entropy are left out. None is given where a barrier is too low for the theory, or from a molecule that the method binds by under 3kT. They haven't been checked against measurements, and aren't rates of growth or etching.", "tables": [{"of": "From the gas over the saddle. It's for a free site and an ideal gas at 1 Torr, and holds while adsorbed molecules mostly desorb again. None is given where they would mostly fill the site. The products lie above this saddle, so the whole step can be far slower.", "rates": [{"celsius": 200, "log10_per_second": {"r²SCAN+rVV10": null, "HSE06-D3(BJ)": null, "rev-vdW-DF2": -2.4, "RPBE": -7.4, "ωB97M-V": null}}, {"celsius": 300, "log10_per_second": {"r²SCAN+rVV10": -1.9, "HSE06-D3(BJ)": -2.6, "rev-vdW-DF2": -1.7, "RPBE": -5.9, "ωB97M-V": -4.0}, "spread_in_decades": 2.3}, {"celsius": 400, "log10_per_second": {"r²SCAN+rVV10": -1.4, "HSE06-D3(BJ)": -2.0, "rev-vdW-DF2": -1.1, "RPBE": -4.7, "ωB97M-V": -3.1}, "spread_in_decades": 2.0}]}, {"of": "From the path's start over the saddle. The molecule can desorb instead, so this doesn't rank gases by how readily they react. The products lie above this saddle, so the whole step can be far slower.", "rates": [{"celsius": 100, "log10_per_second": {"r²SCAN+rVV10": -7.9, "HSE06-D3(BJ)": -8.7, "rev-vdW-DF2": -6.1, "RPBE": -7.2, "ωB97M-V": -11.4}, "spread_in_decades": 5.3}, {"celsius": 200, "log10_per_second": {"r²SCAN+rVV10": -3.6, "HSE06-D3(BJ)": -4.2, "rev-vdW-DF2": -2.1, "RPBE": -3.1, "ωB97M-V": -6.3}, "spread_in_decades": 4.2}, {"celsius": 300, "log10_per_second": {"r²SCAN+rVV10": -0.7, "HSE06-D3(BJ)": -1.2, "rev-vdW-DF2": 0.4, "RPBE": -0.3, "ωB97M-V": -3.0}, "spread_in_decades": 3.4}, {"celsius": 400, "log10_per_second": {"r²SCAN+rVV10": 1.3, "HSE06-D3(BJ)": 0.8, "rev-vdW-DF2": 2.3, "RPBE": 1.6, "ωB97M-V": -0.7}, "spread_in_decades": 3.0}]}, {"of": "Backwards from the path's end over the saddle. The molecule can desorb instead, so this doesn't rank gases by how readily they react.", "rates": [{"celsius": 100, "log10_per_second": {"r²SCAN+rVV10": 9.2, "HSE06-D3(BJ)": 8.3, "rev-vdW-DF2": 8.9, "RPBE": null, "ωB97M-V": 7.2}, "spread_in_decades": 2.0}, {"celsius": 200, "log10_per_second": {"r²SCAN+rVV10": 9.8, "HSE06-D3(BJ)": 9.1, "rev-vdW-DF2": 9.6, "RPBE": null, "ωB97M-V": 8.2}, "spread_in_decades": 1.6}, {"celsius": 300, "log10_per_second": {"r²SCAN+rVV10": 10.1, "HSE06-D3(BJ)": 9.6, "rev-vdW-DF2": 10.0, "RPBE": null, "ωB97M-V": 8.9}, "spread_in_decades": 1.2}, {"celsius": 400, "log10_per_second": {"r²SCAN+rVV10": 10.4, "HSE06-D3(BJ)": 10.0, "rev-vdW-DF2": 10.3, "RPBE": null, "ωB97M-V": 9.3}, "spread_in_decades": 1.1}]}]}, "states": {"about": "All of these are r²SCAN+rVV10's, unless a key names another method. An atom's number is its place in the cell, and a bonded neighbour is any atom within about 1.3 times the sum of the covalent radii, which at a saddle can be a mere contact. Energies count from the surface before the step, with any arriving gas far away. An imaginary wavenumber is from DFT's curvature along a direction that the optimiser's model gave, so its size is a lower limit. Stiff vibrations are the harmonic ones above 1300 cm⁻¹, of the atoms around the reacting bonds alone. A slab's gap and edges are those of the whole thin slab at its k-points, surface states and underside included, so they aren't the material's own. Where a molecule has no bound empty level, its LUMO is a state of its box. The dipole is the whole cell's, and is positive where its positive end is on top.", "in_order": [{"state": "the surface before the step", "is": "a minimum", "lengths_Å": {"H101–I113": 2.77, "O97–H101": 0.96, "Hf112–I113": 2.73}, "stiff_vibrations_per_cm": [3525, 3745], "bonded_neighbours_Å": {"O97": "H101 0.96, Si73 1.63", "H101": "O97 0.96", "Hf112": "O98 1.91, O105 2.35, I115 2.71, I113 2.73, I114 2.77", "I113": "Hf112 2.73"}, "bader_charges_e": {"O97": -1.46, "H101": 0.61, "Hf112": 2.32, "I113": -0.54}, "gap_eV": {"r²SCAN+rVV10": 3.45, "HSE06-D3(BJ)": 4.15}, "band_edges_from_the_vacuum_eV": {"r²SCAN+rVV10": {"highest_filled": -6.84, "lowest_empty": -3.39}, "HSE06-D3(BJ)": {"highest_filled": -7.24, "lowest_empty": -3.09}}, "dipole_e_Å": -0.42}, {"state": "the arriving gas", "is": "a molecule of NH₃", "lengths_Å": {"N116–H117": 1.01}, "stiff_vibrations_per_cm": [1670, 1671, 3475, 3592, 3594], "bonded_neighbours_Å": {"N116": "H119 1.01, H117 1.01, H118 1.01", "H117": "N116 1.01"}, "bader_charges_e": {"N116": -1.05, "H117": 0.35}, "homo_lumo_gap_eV": {"r²SCAN+rVV10": 6.23, "HSE06-D3(BJ)": 6.76}}, {"state": "the path's start", "is": "a minimum", "energy_eV": -1.22, "lengths_Å": {"Hf112–N116": 2.32, "H117–O97": 1.89, "H101–I113": 3.7, "N116–H117": 1.03, "O97–H101": 0.97, "Hf112–I113": 2.88}, "stiff_vibrations_per_cm": [1635, 1661, 3315, 3487, 3515, 3548, 3748], "bonded_neighbours_Å": {"O97": "H101 0.97, Si73 1.63", "H101": "O97 0.97", "Hf112": "O98 1.96, O105 2.37, N116 2.32, I115 2.72, I114 2.81, I113 2.88", "I113": "Hf112 2.88", "N116": "H118 1.02, H119 1.02, H117 1.03, Hf112 2.32", "H117": "N116 1.03"}, "bader_charges_e": {"O97": -1.47, "H101": 0.64, "Hf112": 2.41, "I113": -0.62, "N116": -1.2, "H117": 0.47, "sum over the atoms from the gas": 0.08}, "gap_eV": {"r²SCAN+rVV10": 3.49, "HSE06-D3(BJ)": 4.24}, "dipole_e_Å": -0.66}, {"state": "the saddle", "is": "a saddle", "energy_eV": 0.59, "lengths_Å": {"Hf112–N116": 2.11, "H117–O97": 1.1, "H101–I113": 1.73, "N116–H117": 1.44, "O97–H101": 1.54, "Hf112–I113": 4.21}, "angles_deg": {"H117–N116–Hf112": 123, "I113–Hf112–N116": 56, "N116–H117–O97": 169, "H101–O97–H117": 90, "O97–H101–I113": 160, "Hf112–I113–H101": 75}, "imaginary_wavenumber_per_cm": 334, "stiff_vibrations_per_cm": [1471, 1542, 1679, 3192, 3427, 3503], "bonded_neighbours_Å": {"O97": "H117 1.10, Si73 1.62", "H101": "I113 1.73", "Hf112": "O98 1.90, O105 2.31, N116 2.11, I115 2.73, I114 2.81", "I113": "H101 1.73", "N116": "H118 1.02, H119 1.02, Hf112 2.11", "H117": "O97 1.10"}, "bader_charges_e": {"O97": -1.48, "H101": 0.23, "Hf112": 2.44, "I113": -0.21, "N116": -1.31, "H117": 0.61}, "gap_eV": {"r²SCAN+rVV10": 3.72, "HSE06-D3(BJ)": 4.47}, "dipole_e_Å": -0.41}, {"state": "the path's end", "is": "a minimum", "energy_eV": 0.29, "lengths_Å": {"Hf112–N116": 2.04, "H117–O97": 0.98, "H101–I113": 1.67, "N116–H117": 1.9, "O97–H101": 3.72, "Hf112–I113": 4.82}, "stiff_vibrations_per_cm": [1544, 1802, 3322, 3331, 3460, 3565], "bonded_neighbours_Å": {"O97": "H117 0.98, Si73 1.61", "H101": "I113 1.67", "Hf112": "O98 1.93, O105 2.34, N116 2.04, I115 2.73, I114 2.78", "I113": "H101 1.67", "N116": "H119 1.01, H118 1.02, Hf112 2.04", "H117": "O97 0.98"}, "bader_charges_e": {"O97": -1.5, "H101": 0.12, "Hf112": 2.43, "I113": -0.09, "N116": -1.35, "H117": 0.64}, "gap_eV": {"r²SCAN+rVV10": 3.96, "HSE06-D3(BJ)": 4.68}, "dipole_e_Å": -0.29}, {"state": "the surface after the step", "is": "a minimum", "lengths_Å": {"Hf112–N116": 2.03, "H117–O97": 0.98, "N116–H117": 1.92}, "stiff_vibrations_per_cm": [1534, 3442, 3500, 3592, 3707], "bonded_neighbours_Å": {"O97": "H117 0.98, Si73 1.61", "Hf112": "O98 1.93, O105 2.40, N116 2.03, I115 2.71, I114 2.79", "N116": "H119 1.01, H118 1.01, Hf112 2.03", "H117": "O97 0.98"}, "bader_charges_e": {"O97": -1.5, "Hf112": 2.42, "N116": -1.34, "H117": 0.63}, "gap_eV": {"r²SCAN+rVV10": 4.01, "HSE06-D3(BJ)": 4.73}, "band_edges_from_the_vacuum_eV": {"r²SCAN+rVV10": {"highest_filled": -6.86, "lowest_empty": -2.86}, "HSE06-D3(BJ)": {"highest_filled": -7.27, "lowest_empty": -2.54}}, "dipole_e_Å": -0.14}, {"state": "the leaving gas", "is": "a molecule of HI", "lengths_Å": {"H101–I113": 1.61}, "stiff_vibrations_per_cm": [2321], "bonded_neighbours_Å": {"H101": "I113 1.61", "I113": "H101 1.61"}, "bader_charges_e": {"H101": -0.06, "I113": 0.06}, "homo_lumo_gap_eV": {"r²SCAN+rVV10": 5.62, "HSE06-D3(BJ)": 6.2}}]}, "structures": {"about": "Positions in Å of the reacting groups and the atoms that hold them, with the vacuum along +z. The slab is periodic in its plane, so two bonded atoms may be printed a cell apart. The minima and saddles are r²SCAN+rVV10's.", "the path's start": "Si73 4.94 7.46 12.35; O97 5.08 8.06 13.86; O98 1.75 11.25 13.86; H101 5.96 8.19 14.24; O105 4.67 11.53 14.12; Hf112 2.79 11.25 15.52; I113 5.03 10.35 17.10; I114 3.33 13.93 16.16; I115 0.72 10.98 17.27; N116 2.69 8.95 15.27; H117 3.51 8.58 14.78; H118 2.69 8.52 16.19; H119 1.85 8.63 14.79", "the saddle": "Si73 4.90 7.47 12.42; O97 5.01 8.15 13.89; O98 1.59 11.28 13.75; H101 5.96 8.77 14.93; O105 4.65 11.51 14.15; Hf112 2.68 11.21 15.30; I113 6.51 9.75 16.26; I114 3.51 13.67 16.37; I115 0.72 10.88 17.17; N116 3.18 9.16 15.32; H117 4.14 8.59 14.42; H118 3.54 8.81 16.20; H119 2.32 8.62 15.16", "the path's end": "Si73 4.93 7.43 12.39; O97 5.15 7.97 13.89; O98 1.75 11.21 13.78; H101 8.08 9.76 15.32; O105 4.75 11.65 14.21; Hf112 2.78 11.27 15.42; I113 7.53 11.07 16.19; I114 3.45 13.76 16.48; I115 0.72 10.66 17.09; N116 3.86 9.59 15.83; H117 4.51 8.52 14.40; H118 4.86 9.64 16.02; H119 3.47 8.89 16.45"}, "run_times": ["search for the lowest product with the learned potential PET-MAD and D3(BJ), 2 runs (117 to 119 atoms): 403 to 421 s each on 16 vCPUs (AMD EPYC, Intel Xeon).", "first guesses at the step's saddles with the learned potential PET-MAD and D3(BJ), 2 runs (117 to 119 atoms): 316 to 521 s each on 16 vCPUs (AMD EPYC).", "relaxations with a learned potential, and not DFT, 3 runs (115 to 119 atoms): 29 to 42 s each on one shared H100.", "checks of the proposed structures with the learned potential PET-MAD and D3(BJ), 3 runs (117 to 119 atoms): 31 to 210 s each on 8 vCPUs (AMD EPYC, Intel Xeon).", "r²SCAN+rVV10 relaxation in our DFT code, with the learned potential PET-MAD choosing the steps, 15 runs (112 to 119 atoms): 25 to 220 s each on 16 vCPUs (AMD EPYC, Intel Xeon, Intel Xeon 6975P-C).", "r²SCAN+rVV10 single point in our DFT code, with a search for lower electronic states, 18 runs (112 to 119 atoms): 40 to 327 s each on 16 vCPUs (AMD EPYC, AMD EPYC 9755, Intel Xeon).", "r²SCAN+rVV10 relaxation of a molecule in our DFT code, with the learned potential PET-MAD choosing the steps, 3 runs (2 to 5 atoms): 14 to 47 s each on 8 vCPUs (AMD EPYC, Intel Xeon).", "r²SCAN+rVV10 single point of a molecule in our DFT code, with a search for lower electronic states, 3 runs (2 to 5 atoms): 18 to 48 s each on 8 vCPUs (AMD EPYC, Intel Xeon).", "search for the step's paths with the learned potential PET-MAD and D3(BJ) (119 atoms): 6,832 s on 16 vCPUs (AMD EPYC).", "searches for saddles and their ends with a learned potential, and not DFT, 3 runs (119 atoms): 23 to 341 s each on one shared H100.", "turning groups about their bonds, with no energies: 2 s on 4 vCPUs (Intel Xeon).", "r²SCAN+rVV10 search for saddles and their ends in our DFT code, with the learned potential PET-MAD choosing the steps (119 atoms): 1,886 s on 16 vCPUs (AMD EPYC).", "rev-vdW-DF2 single point in our DFT code, with a search for lower electronic states, 2 runs (115 to 117 atoms): 57 to 67 s each on 16 vCPUs (AMD EPYC).", "RPBE single point in our DFT code, with a search for lower electronic states, 2 runs (115 to 117 atoms): 47 to 98 s each on 16 vCPUs (AMD EPYC, Intel Xeon).", "HSE06-D3(BJ) single point in our DFT code, with a search for lower electronic states (117 atoms): 478 s on 16 vCPUs (AMD EPYC 9755).", "ωB97M-V single point in our DFT code, with a search for lower electronic states (117 atoms): 1,528 s on 16 vCPUs (Intel Xeon).", "rev-vdW-DF2 single point of a molecule in our DFT code, with a search for lower electronic states, 2 runs (2 to 4 atoms): 10 to 20 s each on 8 vCPUs (AMD EPYC).", "RPBE single point of a molecule in our DFT code, with a search for lower electronic states, 2 runs (2 to 4 atoms): 6 to 13 s each on 8 vCPUs (AMD EPYC).", "HSE06-D3(BJ) single point of a molecule in our DFT code, with a search for lower electronic states, 2 runs (2 to 4 atoms): 11 to 24 s each on 8 vCPUs (AMD EPYC).", "ωB97M-V single point of a molecule in our DFT code, with a search for lower electronic states, 2 runs (2 to 4 atoms): 31 to 61 s each on 8 vCPUs (AMD EPYC).", "HSE06-D3(BJ) single point in our DFT code, with a search for lower electronic states (115 atoms): 14 s on one H200.", "ωB97M-V single point in our DFT code, with a search for lower electronic states (115 atoms): 32 s on one H200.", "rev-vdW-DF2 single points on 4 structures in our DFT code, with a search for lower electronic states (119 atoms): 586 s on 16 vCPUs (Intel Xeon).", "RPBE single points on 4 structures in our DFT code, with a search for lower electronic states (119 atoms): 115 s on 16 vCPUs (AMD EPYC).", "HSE06-D3(BJ) single points on 4 structures in our DFT code, with a search for lower electronic states (119 atoms): 690 s on 16 vCPUs (AMD EPYC).", "a run of our DFT code that needed more memory (117 atoms): 1,159 s on 16 vCPUs (AMD EPYC 9755).", "ωB97M-V single points on 4 structures in our DFT code, with a search for lower electronic states (119 atoms): 7,560 s on 32 vCPUs (Intel Xeon).", "r²SCAN+rVV10 force constants by finite differences in our DFT code, 5 runs (115 to 119 atoms): 472 to 2,614 s each on 16 vCPUs (AMD EPYC, Intel Xeon).", "r²SCAN+rVV10 force constants by finite differences in our DFT code, 2 runs (2 to 4 atoms): 41 to 44 s each on 8 vCPUs (AMD EPYC)."]}